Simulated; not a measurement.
{"material": "amorphous SiO₂/largely crystalline HfO₂ with an oxide layer of 50% Sr and 50% Y", "family": "dipole layers between amorphous silica and largely crystalline hafnia", "design": {"dopant": "Sr", "codopant": "Y", "share": 50}, "added_cations_1e14_per_cm2": {"Sr": 3.63, "Y": 3.63}, "method": "Learned potentials made this structure. NEP89 quenched the two films, and PET-MAD relaxed them, and then, with every mass set to 25 u, melted the middle of the stack at 5000 K, held it at 3200 K for 4.5 ps, cooled it to 1400 K in 9 ps and then to 100 K, and relaxed it. r²SCAN at 500 eV (PAW, Γ point, dipole correction) then relaxed it for up to 12 steps, towards 0.12 eV/Å. Atoms tagged 0 stayed where the potentials put them, and those tagged 2 moved as one body. The undoped stacks' and crystalline oxides' values were calculated beforehand in the DFT code, with the same PAW files. A threshold shift is the vacuum step of a blank, which is the same stack with a layer of HfO₂, less this stack's.", "check_against_measurements": "This method missed its check: for six elements, differences between mean shifts were 0.32 V off, where 0.25 was allowed and predicting no change gives 0.44. That supports a large change's direction, and not its size. The other quantities are unchecked. Measured with Sr alone, in other stacks: the most negative of five caps of unknown dose (Kirsch et al., Applied Physics Letters, 2008), whose shifts were 0.25 to 0.6 V in size (Sivasubramani et al., VLSI Symposium 2007). Measured with Y alone, in other stacks: −0.14 V for 0.1 nm of its oxide, and −0.22 V for 0.7 nm (Zheng et al., IEEE Transactions on Electron Devices, 2022).", "limits": "There is no silicon channel, gate metal or fixed charge, and the layer was put at the interface by hand. The potentials have no explicit long-range electrostatics. PET-MAD's energies favour large dipoles more than r²SCAN's do, so it probably exaggerates differences between layers. The slab's free faces can set its gap. The melt's height is fixed by an assumed volume for each oxide, which the added thickness mostly repeats.", "note": "This is one small glass. Its step scatters from glass to glass by 0.6 to 1.2 V, depending on the layer, so only the mean of many is a prediction. A state's shares are as the DFT code divides it among the atoms, and another division would give other shares.", "zero_of_the_shifts": "The blank only adds HfO₂ to HfO₂, which should shift nothing, yet its vacuum step lies 0.26 ± 0.05 V from that of the stack with no layer, for an unknown cause. So the zero of these shifts is unsure by about that much, and those from the blank were mostly more negative than the measured ones.", "threshold_shift_of_all_cells_V": {"mean": -0.611, "standard_error": 0.078, "cells": 128, "mean_from_the_stack_with_no_layer": -0.346}, "r2SCAN": {"vacuum_step_hafnia_less_silica_eV": -0.95, "slab_gap_eV": 4.018, "highest_filled_state_shares": {"Si": 0.0, "O": 0.94, "Hf": 0.02, "Y": 0.03, "Sr": 0.01}, "lowest_empty_state_shares": {"Si": 0.0, "O": 0.4, "Hf": 0.6, "Y": 0.0, "Sr": 0.0}, "threshold_shift_V": -0.656, "largest_force_left_eV_per_angstrom": 0.071, "dopants": {"Sr": {"effective_coordination_number": 5.17, "oxygen_bond_angstrom": 2.508, "share_of_its_oxygens_on_Si": 0.68, "share_of_its_oxygens_on_Hf": 0.42}, "Y": {"effective_coordination_number": 5.17, "oxygen_bond_angstrom": 2.242, "share_of_its_oxygens_on_Si": 0.33, "share_of_its_oxygens_on_Hf": 0.67}}, "Si_O_Si_bridges": 42, "oxygens_on_one_Si": 12, "O_O_bonds": 0}, "structure_from_the_learned_potentials": {"cell_angstrom": [10.5, 10.5, 29.0], "elements": "Si Si O O Si O O Si O Si Si Si O O O O Si Si O O O O Si O O O O O Si O Si O O O O O Si O Si O Si O O O O O O O O O Si O Si Si Si Si O Si O O O O O Si Si O O O O O O Si O Hf O Hf O O O O O O O O O Hf O Hf Hf O O O O O O Hf Hf O Hf Hf O O O O O O Hf Hf O Hf Hf Hf O O Hf O Hf O O Hf O Hf O O Hf Hf O Hf O O O O O O Hf O O O O Hf O Hf O O Y O O Y O O Sr O O O Sr O O Sr Y Y Sr O", "tags": "011000010001101000101101010110100101011010111000000101110001111011010101222121111121211212211212111121122221112122212222222212112221112211221111111111111111111111", "positions_angstrom": [[4.136, 7.156, 6.332], [0.322, 8.863, 15.329], [7.731, 1.748, 10.725], [8.192, 3.64, 8.65], [0.783, 10.255, 5.984], [3.46, 0.611, 9.016], [5.888, 6.121, 8.55], [4.199, 6.412, 11.711], [10.328, 5.417, 7.928], [1.398, 2.364, 6.477], [1.23, 7.497, 5.903], [9.137, 6.709, 13.673], [8.387, 9.532, 11.07], [1.045, 3.868, 6.053], [2.366, 3.378, 10.234], [9.166, 0.664, 8.849], [3.33, 0.616, 7.408], [4.938, 7.411, 8.947], [7.718, 6.216, 14.234], [4.761, 0.127, 6.869], [1.809, 9.26, 14.717], [10.218, 5.454, 13.816], [5.347, 4.935, 7.528], [3.316, 0.546, 11.594], [4.253, 4.158, 8.437], [6.731, 1.105, 16.588], [7.31, 9.97, 7.085], [1.303, 6.539, 9.93], [9.362, 8.231, 11.021], [4.71, 5.647, 6.212], [8.465, 3.113, 10.198], [0.608, 2.029, 7.858], [0.932, 1.259, 5.348], [1.05, 0.541, 10.105], [3.703, 7.352, 7.89], [4.331, 4.919, 11.082], [5.804, 9.42, 7.153], [4.894, 2.512, 10.669], [0.195, 4.101, 14.678], [8.168, 1.87, 6.703], [0.039, 1.45, 9.239], [9.794, 10.191, 6.58], [8.315, 0.655, 13.141], [6.005, 0.268, 11.751], [2.569, 8.932, 10.207], [0.265, 6.257, 5.459], [1.03, 7.616, 7.532], [5.348, 8.243, 6.085], [2.071, 10.156, 7.002], [5.714, 8.797, 8.657], [7.937, 3.423, 7.076], [10.072, 2.674, 10.175], [8.584, 0.428, 7.327], [2.585, 0.048, 10.225], [3.888, 3.702, 10.024], [1.752, 7.764, 10.955], [6.418, 3.913, 6.9], [10.377, 4.962, 6.366], [2.784, 7.264, 5.475], [4.678, 7.401, 10.523], [0.424, 8.504, 11.512], [8.382, 4.275, 11.259], [9.785, 8.054, 14.318], [0.256, 6.779, 8.697], [4.78, 1.347, 11.834], [8.916, 7.062, 12.062], [2.973, 2.084, 6.779], [9.545, 7.597, 9.481], [0.846, 8.879, 5.132], [2.637, 6.901, 12.01], [8.918, 4.305, 6.122], [7.661, 0.417, 11.707], [3.484, 0.387, 23.804], [10.104, 7.385, 22.34], [5.97, 2.136, 22.04], [8.6, 5.52, 19.758], [5.968, 5.635, 22.047], [4.592, 7.479, 20.19], [4.749, 3.859, 15.814], [4.061, 3.902, 20.154], [6.553, 6.781, 16.669], [2.19, 9.689, 17.826], [0.719, 9.134, 22.048], [4.579, 5.854, 18.196], [0.717, 5.636, 22.053], [3.415, 9.389, 16.04], [2.084, 7.562, 19.668], [2.191, 2.136, 23.432], [5.15, 1.981, 15.415], [8.733, 3.884, 23.808], [8.694, 2.141, 21.844], [7.384, 0.658, 19.684], [9.878, 0.404, 20.216], [3.447, 2.142, 21.848], [2.091, 0.366, 20.067], [10.104, 3.885, 22.337], [3.446, 2.04, 19.598], [1.899, 5.433, 18.293], [0.528, 7.279, 18.373], [8.629, 2.236, 19.712], [5.969, 9.134, 22.045], [9.666, 5.734, 18.066], [4.655, 1.837, 18.038], [3.445, 9.133, 21.851], [3.482, 3.885, 23.806], [8.691, 5.634, 21.852], [2.19, 5.634, 23.437], [3.264, 9.237, 19.655], [9.947, 3.876, 20.207], [8.57, 9.134, 19.701], [2.19, 9.134, 23.435], [0.723, 0.455, 18.566], [8.733, 0.388, 23.798], [8.731, 7.385, 23.81], [7.439, 9.134, 23.433], [10.087, 9.148, 18.421], [10.107, 0.386, 22.331], [6.292, 3.884, 23.858], [3.442, 5.634, 21.85], [7.441, 2.136, 23.428], [3.482, 7.384, 23.805], [4.857, 0.386, 22.334], [6.294, 0.387, 23.858], [1.042, 3.884, 23.864], [3.347, 5.799, 19.721], [7.439, 5.634, 23.435], [6.929, 2.778, 14.633], [5.899, 7.473, 18.357], [1.044, 0.386, 23.858], [1.041, 7.387, 23.868], [6.291, 7.386, 23.86], [4.673, 0.321, 20.152], [4.643, 9.161, 18.026], [0.686, 7.73, 16.464], [4.853, 3.885, 22.333], [8.693, 9.131, 21.85], [9.836, 7.337, 20.185], [1.814, 2.295, 18.419], [0.719, 2.137, 22.045], [4.854, 7.383, 22.334], [3.4, 0.916, 15.637], [5.979, 0.327, 18.291], [7.202, 9.119, 18.231], [7.336, 7.084, 19.706], [8.517, 1.334, 15.183], [3.825, 7.354, 15.741], [9.558, 3.467, 15.692], [3.333, 5.376, 16.394], [4.614, 1.986, 13.309], [5.084, 6.428, 13.023], [7.263, 4.506, 16.427], [1.383, 4.471, 15.736], [9.71, 1.887, 18.062], [7.611, 3.883, 19.049], [1.982, 1.062, 13.766], [10.154, 10.302, 15.716], [0.654, 3.056, 13.554], [6.5, 4.266, 12.757], [0.384, 3.823, 17.701], [5.836, 7.582, 14.782], [0.608, 4.426, 11.494], [5.207, 9.571, 15.163]]}, "structure_after_r2SCAN": {"cell_angstrom": [10.5, 10.5, 29.0], "elements": "Si Si O O Si O O Si O Si Si Si O O O O Si Si O O O O Si O O O O O Si O Si O O O O O Si O Si O Si O O O O O O O O O Si O Si Si Si Si O Si O O O O O Si Si O O O O O O Si O Hf O Hf O O O O O O O O O Hf O Hf Hf O O O O O O Hf Hf O Hf Hf O O O O O O Hf Hf O Hf Hf Hf O O Hf O Hf O O Hf O Hf O O Hf Hf O Hf O O O O O O Hf O O O O Hf O Hf O O Y O O Y O O Sr O O O Sr O O Sr Y Y Sr O", "tags": "011000010001101000101101010110100101011010111000000101110001111011010101222121111121211212211212111121122221112122212222222212112221112211221111111111111111111111", "positions_angstrom": [[4.136, 7.156, 6.332], [0.184, 9.033, 15.085], [7.662, 1.798, 10.681], [8.192, 3.64, 8.65], [0.783, 10.255, 5.984], [3.46, 0.611, 9.016], [5.888, 6.121, 8.55], [4.097, 6.42, 11.677], [10.328, 5.417, 7.928], [1.398, 2.364, 6.477], [1.23, 7.497, 5.903], [9.003, 6.859, 13.507], [8.336, 9.619, 10.978], [1.045, 3.868, 6.053], [2.297, 3.345, 10.152], [9.166, 0.664, 8.849], [3.33, 0.616, 7.408], [4.938, 7.411, 8.947], [7.615, 6.335, 14.096], [4.761, 0.127, 6.869], [1.636, 9.418, 14.404], [10.135, 5.657, 13.609], [5.347, 4.935, 7.528], [3.295, 0.562, 11.571], [4.253, 4.158, 8.437], [6.568, 1.299, 16.435], [7.31, 9.97, 7.085], [1.288, 6.563, 9.929], [9.287, 8.306, 10.914], [4.71, 5.647, 6.212], [8.444, 3.135, 10.194], [0.608, 2.029, 7.858], [0.932, 1.259, 5.348], [1.034, 0.554, 10.11], [3.703, 7.352, 7.89], [4.179, 4.929, 11.047], [5.804, 9.42, 7.153], [4.849, 2.529, 10.577], [0.043, 4.28, 14.45], [8.168, 1.87, 6.703], [0.028, 1.463, 9.239], [9.794, 10.191, 6.58], [8.252, 0.713, 13.094], [5.952, 0.304, 11.706], [2.527, 8.945, 10.202], [0.265, 6.257, 5.459], [1.03, 7.616, 7.532], [5.348, 8.243, 6.085], [2.071, 10.156, 7.002], [5.714, 8.797, 8.657], [7.937, 3.423, 7.076], [10.039, 2.667, 10.181], [8.584, 0.428, 7.327], [2.568, 0.057, 10.212], [3.816, 3.696, 9.98], [1.685, 7.807, 10.958], [6.418, 3.913, 6.9], [10.377, 4.962, 6.366], [2.784, 7.264, 5.475], [4.628, 7.404, 10.509], [0.338, 8.53, 11.464], [8.37, 4.319, 11.224], [9.581, 8.262, 14.111], [0.256, 6.779, 8.697], [4.739, 1.398, 11.771], [8.742, 7.152, 11.902], [2.973, 2.084, 6.779], [9.534, 7.644, 9.398], [0.846, 8.879, 5.132], [2.562, 6.948, 12.018], [8.918, 4.305, 6.122], [7.605, 0.474, 11.663], [3.217, 0.57, 23.458], [9.837, 7.568, 21.994], [5.703, 2.319, 21.694], [8.347, 5.691, 19.424], [5.7, 5.818, 21.701], [4.342, 7.666, 19.859], [4.583, 4.074, 15.548], [3.797, 4.071, 19.795], [6.365, 6.988, 16.413], [1.959, 9.835, 17.489], [0.452, 9.316, 21.702], [4.331, 6.057, 17.861], [0.449, 5.819, 21.707], [3.261, 9.575, 15.751], [1.835, 7.739, 19.363], [1.924, 2.319, 23.086], [4.974, 2.164, 15.283], [8.465, 4.067, 23.462], [8.426, 2.324, 21.498], [7.131, 0.84, 19.429], [9.636, 0.589, 19.847], [3.179, 2.325, 21.502], [1.818, 0.533, 19.702], [9.836, 4.068, 21.991], [3.176, 2.213, 19.243], [1.652, 5.616, 17.994], [0.298, 7.424, 18.066], [8.385, 2.402, 19.361], [5.702, 9.317, 21.699], [9.417, 5.911, 17.733], [4.394, 1.993, 17.68], [3.177, 9.316, 21.505], [3.215, 4.068, 23.46], [8.423, 5.817, 21.506], [1.923, 5.817, 23.091], [2.991, 9.414, 19.327], [9.703, 4.04, 19.847], [8.348, 9.314, 19.381], [1.922, 9.317, 23.089], [0.465, 0.601, 18.163], [8.465, 0.571, 23.452], [8.464, 7.568, 23.464], [7.172, 9.316, 23.087], [9.842, 9.288, 18.092], [9.84, 0.568, 21.985], [6.024, 4.067, 23.512], [3.174, 5.817, 21.504], [7.174, 2.319, 23.082], [3.214, 7.567, 23.459], [4.59, 0.569, 21.988], [6.026, 0.57, 23.512], [0.774, 4.066, 23.518], [3.105, 5.976, 19.382], [7.172, 5.817, 23.089], [6.802, 2.917, 14.502], [5.65, 7.663, 18.074], [0.777, 0.569, 23.512], [0.774, 7.57, 23.522], [6.024, 7.569, 23.514], [4.404, 0.515, 19.818], [4.397, 9.342, 17.72], [0.556, 7.856, 16.164], [4.586, 4.068, 21.987], [8.426, 9.314, 21.504], [9.586, 7.506, 19.856], [1.557, 2.446, 18.064], [0.452, 2.32, 21.699], [4.586, 7.566, 21.988], [3.204, 1.09, 15.354], [5.734, 0.489, 18.056], [6.954, 9.307, 17.957], [7.082, 7.238, 19.392], [8.382, 1.534, 15.121], [3.697, 7.574, 15.414], [9.385, 3.688, 15.443], [3.152, 5.6, 16.04], [4.558, 2.146, 13.174], [4.997, 6.437, 12.97], [7.104, 4.743, 16.167], [1.24, 4.613, 15.492], [9.429, 2.04, 17.67], [7.363, 4.054, 18.723], [1.763, 1.222, 13.526], [10.091, 10.479, 15.588], [0.489, 3.218, 13.345], [6.407, 4.338, 12.637], [0.165, 4.004, 17.423], [5.755, 7.814, 14.545], [0.546, 4.513, 11.342], [5.084, 9.794, 14.949]]}, "run_times": ["melt and quench of 2 cells with the learned potential PET-MAD, 64 runs (162 atoms): 1,998 to 7,492 s each on 4 vCPUs (AMD EPYC, Intel Xeon).", "r²SCAN relaxation, 128 runs (162 atoms): 122 to 1,138 s each on 16 vCPUs (AMD EPYC, Intel Xeon).", "HSE06 single point, 4 runs (162 atoms): 464 to 1,174 s each on 16 vCPUs (AMD EPYC, Intel Xeon)."]}